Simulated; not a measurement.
{"formula": "C13H11BrN2O", "space_group": "P-1", "property": "band gap under pressure", "method": {"name": "r²SCAN+rVV10, from cells of slightly less and more volume with the shape and atoms relaxed, at 0 K", "program": "dft", "known_error": "In our tests of r²SCAN on nine mostly stiff crystals without moments, the gap's dE/d ln V was on average 1.0 eV from the measured one and its dE/dP 7 meV per GPa, though a soft crystal's error per GPa can be many times that."}, "notes": ["Its molecules, chains or layers are only weakly bound to one another, so the modulus, and any slope per GPa, is rough.", "The remaining notes are on the crystal's structure and ground state.", "In a crystal of molecules, the gap in r²SCAN+rVV10 was typically 35 to 45% narrower than by G₀W₀ in our tests."], "caution": "Some of these results are doubtful; see the notes after them.", "values": {"gap_slope_with_pressure_meV_per_GPa": -122, "gap_slope_with_log_volume_eV": 1.3, "least_direct_gap_slope_with_log_volume_eV": -0.06, "hydrostatic_bulk_modulus_GPa": 10.6}, "structure": {"cell": {"a": 4.296, "b": 9.325, "c": 13.948, "alpha": 92.23, "beta": 95.17, "gamma": 95.02}, "sites": [["C", "2i", 0.0567, 0.1989, 0.2718], ["C", "2i", 0.0822, 0.7715, 0.5376], ["C", "2i", 0.1311, 0.3285, 0.428], ["C", "2i", 0.1546, 0.902, 0.6913], ["C", "2i", 0.2055, 0.3148, 0.3325], ["C", "2i", 0.2236, 0.8877, 0.5966], ["C", "2i", 0.2742, 0.8771, 0.0764], ["C", "2i", 0.2812, 0.8342, 0.1707], ["C", "2i", 0.2744, 0.4817, 0.8223], ["C", "2i", 0.4174, 0.7965, 0.0103], ["C", "2i", 0.4355, 0.417, 0.297], ["C", "2i", 0.4366, 0.3561, 0.8619], ["C", "2i", 0.4331, 0.3216, 0.958], ["H", "2i", 0.1045, 0.4405, 0.7621], ["H", "2i", 0.1579, 0.9714, 0.0568], ["H", "2i", 0.1471, 0.5302, 0.8777], ["H", "2i", 0.1696, 0.8945, 0.2242], ["H", "2i", 0.2426, 0.4185, 0.4739], ["H", "2i", 0.2765, 0.2689, 0.1697], ["H", "2i", 0.2671, 0.9909, 0.7379], ["H", "2i", 0.3126, 0.3858, 1.0069], ["H", "2i", 0.3911, 0.966, 0.5695], ["H", "2i", 0.4106, 0.8248, 0.9356], ["H", "2i", 0.4441, 0.4997, 0.6519], ["O", "2i", 0.1175, 0.1842, 0.1797], ["N", "2i", 0.42, 0.7199, 0.2015], ["N", "2i", 0.4981, 0.4095, 0.2087], ["Br", "2i", 0.1977, 0.7474, 0.4099]], "relaxed_in": "r²SCAN+rVV10", "starting_structure": "a measured one from the Crystallography Open Database"}, "ground_state": {"method": "r²SCAN+rVV10", "program": "dft", "energy_above_hull_meV_per_atom": 266, "band_gap_eV": 2.75, "magnetic_order": "none"}, "notes_on_the_results": {"notes": ["With 2% less and more volume (steps of 0.02 in ln V), and the shape and atoms relaxed, the pressure changes by +0.23 and −0.20 GPa, which is a bulk modulus of 10.6 GPa. Each 1% of volume changes a by 0.96%, b by 0.16% and c by −0.06%, and the angles too.", "The r²SCAN+rVV10 gap changes by −23 meV when squeezed and by +29 meV when stretched, so dE/d ln V is 1.30 eV and dE/dP is −122.2 meV per GPa.", "The least direct gap changes by 0 meV when squeezed and by −3 meV when stretched, so its dE/d ln V is −0.06 eV and its dE/dP is 6.1 meV per GPa. The two sides differ, so that slope is rough.", "A slope of under 1 eV in the volume is within the method's error, so even its sign is unsure.", "The remaining notes are on the crystal's structure and ground state.", "Its volume ends 8% smaller than in the measured structure from which it began. The calculation leaves out thermal and zero-point expansion."]}, "run_times": {"this_property": ["r²SCAN+rVV10 relaxation in a fixed cell, 11 runs (56 atoms, 72 k-points): from 13 s (1 step) to 2.5 min (12 steps) on 16 vCPUs, summing to 10 min.", "r²SCAN+rVV10 single point with band energies, 3 runs (56 atoms, 20 k-points): from 10 s to 15 s (both of those: bands at 56 k-points) on 16 vCPUs (AMD EPYC), summing to 36 s.", "Together these used 2.9 vCPU-hours."]}}